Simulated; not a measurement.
{"formula": "SrPdTe", "space_group": "P6_3/mmc", "property": "band gap under pressure", "method": {"name": "r²SCAN+rVV10, from cells of slightly less and more volume with the shape and atoms relaxed, at 0 K", "program": "dft", "known_error": "In our tests of r²SCAN on nine mostly stiff crystals without moments, the gap's dE/d ln V was on average 1.0 eV from the measured one and its dE/dP 7 meV per GPa, though a soft crystal's error per GPa can be many times that."}, "notes": ["The remaining notes are on the crystal's structure and ground state.", "Without spin–orbit coupling, a narrow gap in r²SCAN+rVV10 of a compound of Sb, Te, Hg or Tl can be too wide as well as too narrow.", "With spin–orbit coupling a gap in r²SCAN+rVV10 is usually too narrow, so it needn't be nearer the real one than the gap without."], "caution": "Some of these results are doubtful; see the notes after them.", "values": {"gap_slope_with_pressure_meV_per_GPa": 38.4, "gap_slope_with_log_volume_eV": -2.19, "least_direct_gap_slope_with_log_volume_eV": -2.19, "hydrostatic_bulk_modulus_GPa": 57.0}, "structure": {"cell": {"a": 4.63, "c": 8.432}, "sites": [["Sr", "2a", 0, 0, 0], ["Pd", "2c", "1/3", "2/3", 0.25], ["Te", "2d", "1/3", "2/3", 0.75]], "relaxed_in": "r²SCAN+rVV10", "starting_structure": "a calculated one from the Alexandria database"}, "ground_state": {"method": "r²SCAN+rVV10", "program": "dft", "energy_above_hull_meV_per_atom": 67, "band_gap_eV": 0.11, "band_gap_with_spin_orbit_eV": 0.0, "magnetic_order": "none"}, "notes_on_the_results": {"notes": ["With 1% less and more volume (steps of 0.01 in ln V), and the shape and atoms relaxed, the pressure changes by +0.58 and −0.56 GPa, which is a bulk modulus of 57.0 GPa. Each 1% of volume changes a by 0.20% and c by 0.61%.", "The r²SCAN+rVV10 gap changes by +22 meV when squeezed and by −22 meV when stretched, so dE/d ln V is −2.19 eV and dE/dP is 38.4 meV per GPa.", "The gap stays direct, so the least direct gap has nearly the same slope.", "Spin–orbit coupling closes the gap in r²SCAN+rVV10, so these values, which leave it out, may be far off."]}, "run_times": {"this_property": ["r²SCAN+rVV10 relaxation in a fixed cell, 5 runs (6 atoms, 320 k-points, 1 step): 14 to 17 s each on 4 vCPUs (Intel Xeon), summing to 74 s.", "r²SCAN+rVV10 single point with band energies, 2 runs (6 atoms): 27 s (196 k-points, bands at 90 k-points) and 31 s (320 k-points, bands at 128 k-points) on 4 vCPUs (Intel Xeon).", "Together these used 8.8 vCPU-minutes."]}}